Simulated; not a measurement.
{"formula": "Mg3HgS4", "space_group": "Pmn2_1", "property": "point defect", "of": {"defect": "interstitial H"}, "method": {"name": "HSE06 supercell at one k-point, with the atoms held where r²SCAN left them after a search in PBEsol, and corrected for its size", "program": "VASP 6.6.1, with our DFT code for the band gap and the permittivities, and pydefect 0.10.1 for the correction", "known_error": "This sort of defect wasn't checked systematically, but donors' levels deeper than 0.1 eV were 0.3 eV from measured ones on average, and anion vacancies' 0.5 eV."}, "notes": ["Charges from +1 to −1 were calculated, in a supercell of 48 atoms whose images lie 9.6 Å apart. There, at one mean-value k-point, away from Γ, VASP relaxed ten defect structures with PBEsol, and then, with r²SCAN, the best at each charge that the defect held. A relaxation stops, often at its first step in the second functional, once it is predicted to gain under 4 meV more in the first or 8 meV in the second, and that gain is counted. One that runs out of steps may have up to 50 meV left. The size correction (after Kumagai and Oba) uses a static permittivity of 8.0 to 8.7 by axis.", "VASP then ran HSE06 on four of the defect's structures and on the perfect cell, with the atoms held. Those are the states that were stable in r²SCAN or might become so, and the hybrid hasn't tested any other charge. The valence-band top is the perfect cell's highest level, moved by r²SCAN's step from its k-point to the true top, and the gap of 3.2 eV is HSE06's by our DFT code. These values leave out spin–orbit coupling, which hardly changes the ground state's gap.", "Only its likeliest places were calculated, so a lower one may have been missed. Only the nearest neighbours are listed, so longer bonds may be left out.", "The remaining notes are on the crystal's structure and ground state.", "The gap in r²SCAN is typically 20 to 30% too narrow, by our tests."], "caution": "Some of these results are doubtful; see the notes after them.", "values": {"host_band_gap_eV": 3.22, "stable_charges": null, "transition_levels": [{"charges": "+1/-1", "above_valence_band_eV": null, "below_conduction_band_eV": null}]}, "structure": {"cell": {"a": 8.114, "b": 7.025, "c": 6.585}, "sites": [["Mg", "2a", 0, 0.1684, 0], ["Mg", "4b", 0.2501, 0.6662, 0.0005], ["Hg", "2a", 0, 0.8333, 0.4975], ["S", "2a", 0, 0.1791, 0.6277], ["S", "2a", 0, 0.8351, 0.1064], ["S", "4b", 0.2413, 0.3389, 0.1282]], "relaxed_in": "r²SCAN", "starting_structure": "a calculated one from the Alexandria database"}, "ground_state": {"method": "r²SCAN", "program": "our DFT code", "energy_above_hull_meV_per_atom": 29, "magnetic_order": "none"}, "notes_on_the_results": {"notes": ["As the Fermi level rises through the gap, the defect's charge seems to go from +1 to −1. (+1/−1) isn't settled: at a charge of 0, the study in r²SCAN, with self-interaction taken out, traps its electron, and the hybrid binds it less than that study does, and by under 0.6 eV if at all, on a structure from that study. Whatever that state's energy, the charges +1 and −1 cross 2.65 eV above the valence-band top and 0.57 eV below the conduction-band bottom, so the donor level is at least that deep. The charge of −1 may not be stable at all, since the state at a charge of 0 may lie lower.", "Counting from the valence-band top, the study from r²SCAN's energies, in the same gap, has (+1/0) at 2.48 eV; (0/−1) at 2.67 eV. That study's energy at a charge of 0 isn't plain r²SCAN's, whose self-interaction tends to spread a carrier. The trapped electron's energy is taken from its orbital, as calculated in the same structure without that carrier. Not all of that study's levels are settled.", "At a charge of +1, it has 1 S at 1.36 Å. At a charge of −1, it has 1 Hg at 2.02 Å and 2 Mg at 2.05 Å.", "With self-interaction taken out, the study in r²SCAN traps an electron 0.75 eV from the conduction-band bottom, at a charge of 0. Methods can differ by half an eV or more on such a carrier, even on one structure.", "These further numbers aren't settled. A state at a charge of 0 isn't counted, since a carrier is bound less than in r²SCAN with its self-interaction taken out. If it is counted, then by HSE06's own states, at +1, 0 and −1, the metastable (+1/0) lies 0.18 eV below the conduction-band bottom.", "HSE06 often makes so wide a gap too narrow, by a few tenths of an eV or, in the widest, by over 2 eV, so levels may lie further from one edge or both than is given, and one just inside the true gap may be missed."]}, "run_times": {"this_property": ["Our DFT code, r²SCAN single point (16 atoms, 36 k-points): 15 s on 4 vCPUs (AMD EPYC).", "Our DFT code, HSE06 single point (16 atoms, 36 k-points): 96 s on 16 vCPUs (AMD EPYC).", "Our DFT code, r²SCAN single point with band energies (16 atoms, 54 k-points, bands at 4 k-points): 17 s on 4 vCPUs (AMD EPYC).", "Our DFT code, r²SCAN DFPT Γ-point phonons, permittivity and Born charges with their ground state (16 atoms, 48 k-points, further k-points of its own for the field's response): 66 s on 16 vCPUs (AMD EPYC).", "pydefect, finite-size charge corrections, 16 runs: 2 to 3 s each on 4 vCPUs, summing to 35 s.", "Its runs, timed or not, include those on the perfect crystal, and the semilocal search for the defect's structures."]}}